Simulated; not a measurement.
{"formula": "UO2", "space_group": "Fm-3m", "property": "relaxed structure and ground state", "method": {"name": "optB86b-vdW", "program": "VASP 6.6.1", "in_general": "The crystal is relaxed with density functional theory in VASP, a plane-wave PAW code, using optB86b-vdW, a nonlocal van der Waals functional, with spin. DFT starts from a learned potential's guess (PET-MAD or PET-OMat) where that lies near the starting structure, and from the starting structure too where the guess goes far. A few collinear magnetic orders are tried wherever a moment survives, and the relaxation keeps the starting symmetry unless such an order lowers it. All this is at 0 K, for perfectly ordered crystals, without zero-point energy, spin–orbit coupling or a Hubbard U. VASP gives the energies, forces and stresses, and our own optimiser moves the atoms and the cell, with the stress corrected for the finite cutoff.", "caveats": ["The moments on uranium are the spins alone, without the orbital moment, which opposes the spin and is usually as large or larger. The real moments on uranium, and their order, may be quite different, or they may vanish.", "A partly filled f shell can have several states, which VASP didn't search, so this one may not be the lowest. We haven't tested this functional against measurements on such crystals.", "The ground state's runs didn't search the filling of the open d or f shell, so a state of lower energy, perhaps with a gap, may have been missed."]}, "notes": ["The moments on uranium are the spins alone, without the orbital moment, which opposes the spin and is usually as large or larger. The real moments on uranium, and their order, may be quite different, or they may vanish.", "Uranium has no stable isotope, so this crystal is radioactive.", "A partly filled f shell can have several states, which VASP didn't search, so this one may not be the lowest. We haven't tested this functional against measurements on such crystals."], "caution": "Some of these results are doubtful; see the notes after them.", "values": {"volume_Å3_per_atom": 13.08, "density_g_per_cm3": 11.43, "formation_energy_eV_per_atom": -3.451, "band_gap_eV": 0.0, "magnetic_order": "ferromagnetic", "net_spin_moment_μB_per_formula_unit": 2.0, "largest_atomic_spin_moment_μB": 1.68}, "structure": {"cell": {"a": 5.394}, "sites": [["U", "4a", 0, 0, 0], ["O", "8c", 0.25, 0.25, 0.25]], "relaxed_in": "optB86b-vdW", "starting_structure": "a measured one from the Crystallography Open Database", "before_relaxation": {"space_group": "Fm-3m", "cell": {"a": 5.468}, "sites": [["U", "4a", 0, 0, 0], ["O", "8c", 0.25, 0.25, 0.25]]}}, "measured": ["Measured at an unlisted temperature: a = 5.468 Å (Wyckoff, Crystal Structures, volume 1, 1963; COD 9009049). The relaxed volume is 4.0% smaller."], "notes_on_the_results": {"notes": ["Relaxed UO₂: space group Fm-3m, 3 atoms in the primitive cell, 13.08 Å³ per atom, 11.43 g/cm³", "Neighbours: U has 8 O at 2.34 Å [UO₈ cube]. O has 4 U at 2.34 Å. The shortest U–U distance is 3.81 Å.", "Formation energy: −3.451 eV per atom, from α-U (space group Cmcm) and O₂ molecules.", "Magnetism: ferromagnetic, with a net moment of 2.00 μB per formula unit (μ₀M = 0.594 T). The moments within atomic spheres, whose radii are about 0.4 of each atom's shortest bond and so grow with it, are U 1.68, O −0.04 μB.", "This is the lowest state found from 15 collinear starts. On the structure relaxed from parallel spins, rougher runs with fewer k-points give the states these energies in meV per U, by the share of U–U pairs that are opposed: parallel, 0; 1/4 at 3.81 Å and half at 5.39 Å, +52; 1/3 at 3.81 Å and 1/3 at 5.39 Å, +81; half at 3.81 Å and all at 5.39 Å, +114. With each relaxed and with the full k-points, the best other state of short period lies 111 meV per U higher. An order that turns over less often, as with two layers up and two down, or unevenly, as with one spin in four, lies closer to parallel spins, at +51 meV per U with the full k-points, but isn't counted as the best other state. At least one more order whose period is longer than the shortest in its direction lies closer too, and isn't counted either. The list leaves out further states, from +148 up.", "The fillings of the 5f orbitals in these states weren't compared, so some of the difference between them may not be a coupling of the spins. A test from parallel spins can end in the filling that they have here, and so can't rule that out.", "Band gap (optB86b-vdW): none, so it is a metal. The density of states at the Fermi level, averaged over about 0.1 eV, is 1.73 per eV per atom. Its spin polarisation is 100%, in favour of the majority spin. It is a half-metal: the minority spin has a gap of 3.99 eV, with the Fermi level 3.60 eV above the gap's lower edge. But optB86b-vdW puts the filled 5f levels of uranium too high and the empty ones too low, which can close a gap, and makes what is said of the two spins unreliable. Such salts are usually insulators, so the real crystal may well have a gap."], "on_the_method": {"caveats": ["Band gap (optB86b-vdW): none, so it is a metal. The density of states at the Fermi level, averaged over about 0.1 eV, is 1.73 per eV per atom. Its spin polarisation is 100%, in favour of the majority spin. It is a half-metal: the minority spin has a gap of 3.99 eV, with the Fermi level 3.60 eV above the gap's lower edge. But optB86b-vdW puts the filled 5f levels of uranium too high and the empty ones too low, which can close a gap, and makes what is said of the two spins unreliable. Such salts are usually insulators, so the real crystal may well have a gap."]}}, "run_times": {"this_calculation": ["VASP, optB86b-vdW single point, 21 runs: from 14 s (3 atoms, 7×7×7 k-mesh, light settings) to 4.6 min (12 atoms, 432 k-points, spin-polarised) on 16 vCPUs, summing to 20 min.", "The learned potential PET-OMat, finite-difference Hessian to precondition DFT's relaxation, 4 runs: from 7 s to 11 s (both of those: 3 atoms) on 4 vCPUs (AMD EPYC), summing to 38 s.", "VASP, optB86b-vdW relaxation, 4 runs (spin-polarised, 3 steps): from 63 s (3 atoms, 8×8×8 k-mesh) to 5.4 min (12 atoms, 128 k-points) on 16 vCPUs, summing to 11 min.", "VASP, optB86b-vdW single point with band energies (3 atoms, 14×14×14 k-mesh, bands at 130 k-points, spin-polarised): 73 s on 16 vCPUs (AMD EPYC).", "Together these used 8.5 vCPU-hours."]}}